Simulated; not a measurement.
{"formula": "Ag2HgSnTe2S2", "space_group": "C2", "property": "Seebeck coefficient against doping and temperature", "of": {"carriers": "electrons"}, "method": {"name": "Boltzmann equation at a constant relaxation time, on r²SCAN's bands with spin–orbit coupling and without rVV10", "program": "The DFT code and BoltzTraP2 26.3.1", "known_error": "In our tests on 18 doped crystals with gaps under 1 eV in r²SCAN, it missed 76 measured coefficients by 24 μV/K in the median, and nine in ten by under 100."}, "notes": ["BoltzTraP2 interpolated the bands from 408 k-points that symmetry leaves distinct, and misses further points near the edges by about 2 meV.", "The undoped values hang on the gap, and the coefficient above all on the assumption that electrons and holes have the same relaxation time. At 300 K they hold only for a perfect crystal, since a real one's defects can outnumber so few carriers.", "Each mass is that of one parabolic band with as many electrons and the same conductivity or Seebeck coefficient. Those are of the electrons alone, and count the undoped crystal's own among them.", "The values without an axis are for grains of all orientations side by side. In so low a symmetry the axes are the conductivity's principal ones, which are found anew at each doping and temperature.", "While one sign of carrier conducts, the coefficient depends on how the relaxation time changes with energy, and not on its length. The second set of values has scattering in proportion to the density of states, which in doped crystals missed measurements by more, nearly always falling short, and sometimes had the wrong sign.", "Doping only moves the Fermi level in the static crystal's bands, which is crude at 10²¹ per cm³. Phonon drag and polarons are left out, and whether the crystal can be so doped or so heated isn't calculated.", "The remaining notes are on the crystal's structure and ground state.", "The ground state's two gaps alone don't show whether spin–orbit coupling has inverted the bands.", "r²SCAN+rVV10 puts Cu's and Ag's filled d levels too high, so such a compound's gap is typically 0.6 to 1.1 eV too narrow, and can close."], "caution": "Some of these results are doubtful; see the notes after them.", "structure": {"cell": {"a": 13.695, "b": 6.025, "c": 6.037, "beta": 115.1}, "sites": [["Ag", "4c", 0.247, 0, 0.3164], ["Hg", "2a", 0, 0.5451, 0], ["Sn", "2b", 0, 0.0584, 0.5], ["Te", "4c", 0.1405, 0.7852, 0.8666], ["S", "4c", 0.1143, 0.2687, 0.3588]], "relaxed_in": "r²SCAN+rVV10", "starting_structure": "a calculated one from the Open Quantum Materials Database"}, "values": {"net_doping_per_cm3": [1e+18, 1e+19, 1e+20, 1e+21], "seebeck_coefficient_microvolt_per_K": {"300 K": [-174, -61, -46, null], "600 K": [-146, -119, -85, null], "900 K": [-109, -139, -122, null]}, "seebeck_coefficient_with_scattering_by_density_of_states_microvolt_per_K": {"300 K": [-120, -16, 32, null], "600 K": [-130, -46, 31, null], "900 K": [-95, -65, 19, null]}, "seebeck_coefficient_by_axis_microvolt_per_K": {"best conducting": {"300 K": [-166, -57, -44, null], "600 K": [-142, -113, -82, null], "900 K": [-103, -132, -118, null]}, "second": {"300 K": [-178, -62, -48, null], "600 K": [-148, -120, -89, null], "900 K": [-115, -143, -129, null]}, "third": {"300 K": [-180, -65, -45, null], "600 K": [-151, -126, -83, null], "900 K": [-112, -145, -119, null]}}, "conductivity_over_relaxation_time_1e18_per_ohm_m_s": {"300 K": [0.3, 2.2, 11, null], "600 K": [0.61, 2.0, 11, null], "900 K": [1.6, 2.3, 10, null]}, "conductivity_over_relaxation_time_by_axis_1e18_per_ohm_m_s": {"best conducting": {"300 K": [0.4, 2.6, 12, null], "600 K": [0.75, 2.4, 12, null], "900 K": [1.9, 2.7, 11, null]}, "second": {"300 K": [0.29, 2.1, 12, null], "600 K": [0.59, 2.0, 11, null], "900 K": [1.6, 2.3, 11, null]}, "third": {"300 K": [0.23, 1.8, 9.9, null], "600 K": [0.49, 1.7, 9.7, null], "900 K": [1.4, 2.0, 9.2, null]}}, "undoped_seebeck_coefficient_microvolt_per_K": {"300 K": -223, "600 K": -128, "900 K": -103}, "undoped_seebeck_coefficient_with_scattering_by_density_of_states_microvolt_per_K": {"300 K": -302, "600 K": -147, "900 K": -98}, "undoped_seebeck_coefficient_by_axis_microvolt_per_K": {"best conducting": {"300 K": -214, "600 K": -126, "900 K": -96}, "second": {"300 K": -226, "600 K": -130, "900 K": -109}, "third": {"300 K": -237, "600 K": -130, "900 K": -106}}, "undoped_conductivity_over_relaxation_time_1e18_per_ohm_m_s": {"300 K": 0.036, "600 K": 0.51, "900 K": 1.6}, "undoped_conductivity_over_relaxation_time_by_axis_1e18_per_ohm_m_s": {"best conducting": {"300 K": 0.048, "600 K": 0.63, "900 K": 1.9}, "second": {"300 K": 0.033, "600 K": 0.5, "900 K": 1.5}, "third": {"300 K": 0.026, "600 K": 0.41, "900 K": 1.4}}, "undoped_carriers_of_each_sign_per_cm3": {"300 K": 9.8e+16, "600 K": 1.9e+18, "900 K": 7.8e+18}, "fermi_level_above_the_conduction_band_bottom_eV": {"300 K": [0.03, 0.17, 0.46, null], "600 K": [0.03, 0.15, 0.43, null], "900 K": [0.08, 0.13, 0.4, null]}, "conductivity_mass_in_electron_masses": {"300 K": [0.094, 0.13, 0.25, null], "600 K": [0.12, 0.14, 0.26, null], "900 K": [0.16, 0.17, 0.27, null]}, "seebeck_mass_in_electron_masses": {"300 K": [0.077, 0.096, 0.33, null], "600 K": [0.091, 0.11, 0.32, null], "900 K": [0.13, 0.14, 0.33, null]}, "highest_power_factor_over_relaxation_time_1e10_W_per_m_K2_s": {"300 K": 3.0, "600 K": 11, "900 K": 21}, "doping_at_that_power_factor_per_cm3": {"300 K": 1e+20, "600 K": 2e+20, "900 K": 2e+20}, "seebeck_coefficient_at_that_power_factor_microvolt_per_K": {"300 K": -46, "600 K": -82, "900 K": -110}, "with_a_coefficient_of_at_least_100_microvolt_per_K": {"highest_power_factor_over_relaxation_time_1e10_W_per_m_K2_s": {"300 K": 0.95, "600 K": 3.0}, "doping_at_that_power_factor_per_cm3": {"300 K": 2e+18, "600 K": 2e+19}, "seebeck_coefficient_at_that_power_factor_microvolt_per_K": {"300 K": -131, "600 K": -101}}, "gap_of_these_bands_eV": 0.17}, "ground_state": {"method": "r²SCAN+rVV10", "program": "dft", "energy_above_hull_meV_per_atom": 59, "magnetic_order": "none"}, "notes_on_the_results": {"notes": ["The undoped crystal's own electrons and holes change the coefficient by 10 μV/K or more up to 10¹⁸ per cm³ at 600 K and up to 10¹⁹ at 900 K, and the second set's often at heavier doping and lower temperature too. Those values hang on the gap, and on giving electrons and holes the same relaxation time. r²SCAN usually makes a gap too narrow. HSE06 gives these bands a gap of 0.58 eV.", "The bands have a gap of 0.17 eV, against a gap of 0.24 eV without spin–orbit coupling.", "Within 0.3 eV of their bottom, the conduction bands have minima at Γ (one valley).", "A null Seebeck coefficient at one doping is where the Fermi level would lie over 0.5 eV beyond the gap, which wasn't calculated.", "The highest power factor is sought among the dopings of 10¹⁷ to 10²¹ per cm³ that give the coefficient the carriers' own sign, and leave the Fermi level within 0.5 eV of the gap. At 300, 600 and 900 K it is still rising at one of those limits. At 300 and 600 K its coefficient is under 100 μV/K in size, so the carriers' own conduction of heat would leave a poor thermoelectric."]}, "run_times": {"this_property": ["r²SCAN single point, 2 runs (8 atoms): 6 s (48 k-points) and 18 s (200 k-points) on 4 vCPUs (AMD EPYC).", "r²SCAN single point with band energies (8 atoms, 96 k-points, bands at 194 k-points): 19 s on 16 vCPUs (AMD EPYC).", "r²SCAN single point with band energies, 3 runs (8 atoms, 96 k-points): from 13 s (bands at 6 k-points) to 19 s (bands at 16 k-points) on 4 vCPUs (AMD EPYC), summing to 48 s.", "r²SCAN+SOC single point with band energies, 4 runs (8 atoms, 75 k-points): from 25 s (bands at 41 k-points) to 66 s (bands at 174 k-points) on 16 vCPUs (AMD EPYC), summing to 3.1 min.", "BoltzTraP2, band interpolation and Boltzmann transport (8 atoms, 10 bands, 408 irreducible k-points): 24 s on 4 vCPUs (AMD EPYC).", "BoltzTraP2, band interpolation and search for valleys (8 atoms, 10 bands, 408 irreducible k-points): 20 s on 4 vCPUs (AMD EPYC).", "Together these used 63 vCPU-minutes."]}}